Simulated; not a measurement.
{"material": "amorphous Al₀.₆La₀.₄O₁.₅ on monolayer MoS₂", "family": "amorphous insulators on monolayer channels", "design": {"channel": "MoS2", "host": "Al", "guest": "La", "share": 0.4, "nitrogen": 0}, "what": "one periodic stack of amorphous Al₀.₆La₀.₄O₁.₅ and monolayer MoS₂, with two interfaces", "formula": "Al29La19Mo12H8O76S24", "method": "A stack is periodic, with one perfect trigonal prismatic sheet of 12 formula units between the two faces of a film of the insulator. The film was melted and quenched alone by the learned potential PET-MAD, with every mass set to 25 u, and four hydrogens on each face, which extra anions balance (two H₂O in an oxide). Restraints kept it within 21 Å, the anions apart, and each hydrogen on an anion near its face. That potential, with D3's dispersion, laid the sheet on the film and set the stack's height. Then r²SCAN+rVV10 relaxed its atoms for up to about eight steps at Γ, and r²SCAN at one other k-point lined up the sheet and the film's middle by the potentials at their atoms. The insulator's edges are medians over 6 cells of the glass alone, which PET-MAD quenched and r²SCAN relaxed. They are from PBE0 with 1/ε∞ of exact exchange, in one snapshot of PET-MAD's zero-point and 300 K vibrations. The sheet is cut from the 2H crystal, as r²SCAN+rVV10 relaxes that. Its edges are the free sheet's in HSE06, each moved as spin–orbit coupling moves r²SCAN's. The code is our DFT code, but for the crystal, the spin–orbit shifts and the glass's ε∞, which are VASP's.", "check_against_measurements": {"summary": "This method failed its check, against 20 barriers for holes by photoemission on MoS₂ and WS₂ of one or more layers. A change of insulator was 1.31 eV off (root mean square), where 0.5 was allowed and predicting no change gives 1.28. The values were 1.0 eV off, and the worst, one each of TiO₂ and ZnO, 2.5 eV. Three changes of channel on silica were 0.95 eV off, against 0.57. Six conduction edges by internal photoemission were from 0.4 eV too low to 1.4 eV too high. These figures are from before hydrogen was tethered to the anions in the melt. The channel's gap, which the barrier for electrons subtracts, is unchecked, as are the density, the permittivity and the bonds.", "properties": {}}, "caveats": ["The barriers rest on the dipoles of the film's faces, which the potential and the assumed amount of hydrogen set, and the standard errors leave that out. The potential feels no long-range field, and nothing keeps a film unpolarised. So a stack's barriers are for the film's middle, between faces whose own can differ by 2 eV. An insulator that is grown on a sheet may meet it quite differently, and its screening of the sheet's gap isn't included.", "A stack has a gap if r²SCAN gives it over 0.3 eV at its one k-point. The others are averaged in, and the mean is unsound if they are the majority.", "By our own rule, a cell is partly crystallised if its cations' strongest Bragg peak is over half a perfect crystal's. Glassy ones have 0.15 to 0.4 of it, and some lie between.", "The hybrid's gaps of these glasses can miss those of real films by about 2 eV either way. Silica's is 9.9 eV against a measured 8.9 (Afanas'ev and Stesmans, 2000).", "The quick quench leaves defects in some films, such as molecules of water, or silicon with under four anions."], "against_photoemission": "This very pair wasn't compared. In the check's Al₂O₃ on monolayer MoS₂, the insulator's conduction edge over the channel's valence edge is 0.31 eV above one group's measured value, and the barrier for holes is 0.61 eV below one group's measured value. In the check's Al₂O₃ on multilayer MoS₂, the barrier for holes is within 0.1 eV of the median of 2 series of measurements (whose values span 0.0 eV). In the check's Al₀.₇₁Hf₀.₂₉O₁.₆₅ on multilayer MoS₂, the barrier for holes is 0.25 eV below one group's measured value. This design may miss by another amount.", "this_stack": {"electron_barrier_ev": 3.318, "hole_barrier_ev": 0.922, "r2scan_gap_at_one_k_point_ev": 1.642}, "mean_of_all_stacks": {"electron_barrier_ev": 3.231, "hole_barrier_ev": 1.006, "percent_with_a_gap": 100.0}, "partly_crystallised": false, "strongest_bragg_peak_of_the_cations": 0.186, "closest_pair_across_without_hydrogen": {"atoms": "S–O", "angstrom": 2.97}, "hydrogens_on_no_anion": 0, "oxygens_with_two_or_more_hydrogens": 0, "quench_ps": 15.3, "structure_from_learned_potential": {"lattice_angstrom": [[11.0, 0.0, 0.0], [-5.5, 9.526, 0.0], [0.0, 0.0, 25.968]], "sites_fractional": [["Mo", 0.1615, 0.6374, 0.0553], ["S", 0.8286, 0.3009, 0.9969], ["S", 0.8287, 0.3039, 0.1155], ["Mo", 0.3295, 0.9713, 0.055], ["S", 0.9946, 0.6359, 0.9949], ["S", 0.9951, 0.6369, 0.1151], ["Mo", 0.1629, 0.1384, 0.0549], ["S", 0.8279, 0.8034, 0.9953], ["S", 0.8284, 0.8018, 0.1136], ["Mo", 0.3281, 0.4707, 0.0551], ["S", 0.9952, 0.1373, 0.9954], ["S", 0.9966, 0.1384, 0.1147], ["Mo", 0.4945, 0.8036, 0.0552], ["S", 0.1614, 0.4708, 0.9956], ["S", 0.1624, 0.4719, 0.1156], ["Mo", 0.4931, 0.3014, 0.0553], ["S", 0.1623, 0.971, 0.9952], ["S", 0.162, 0.9713, 0.1144], ["Mo", 0.6597, 0.636, 0.0548], ["S", 0.3286, 0.3044, 0.9949], ["S", 0.3282, 0.3042, 0.1149], ["Mo", 0.8279, 0.9704, 0.0551], ["S", 0.4941, 0.637, 0.995], ["S", 0.4945, 0.6373, 0.115], ["Mo", 0.6604, 0.1353, 0.0559], ["S", 0.3284, 0.804, 0.9954], ["S", 0.328, 0.8048, 0.1149], ["Mo", 0.829, 0.4697, 0.0553], ["S", 0.496, 0.1373, 0.9953], ["S", 0.4941, 0.1364, 0.1155], ["Mo", 0.9955, 0.8027, 0.0547], ["S", 0.6598, 0.469, 0.9964], ["S", 0.6606, 0.4685, 0.114], ["Mo", 0.9962, 0.3044, 0.0557], ["S", 0.6612, 0.9698, 0.9951], ["S", 0.6611, 0.9694, 0.1157], ["O", 0.1512, 0.2728, 0.5971], ["O", 0.5642, 0.0363, 0.6639], ["O", 0.5844, 0.4907, 0.4271], ["O", 0.0272, 0.1861, 0.6999], ["Al", 0.1808, 0.2111, 0.5377], ["Al", 0.7313, 0.2806, 0.2843], ["O", 0.2892, 0.9817, 0.6924], ["O", 0.5516, 0.9201, 0.3898], ["Al", 0.7194, 0.883, 0.6008], ["O", 0.3184, 0.2279, 0.3218], ["Al", 0.7634, 0.5415, 0.4341], ["La", 0.6871, 0.9395, 0.8268], ["Al", 0.4476, 0.0604, 0.8286], ["Al", 0.4862, 0.3555, 0.6638], ["La", 0.3387, 0.1886, 0.4266], ["O", 0.5356, 0.8524, 0.2716], ["La", 0.9416, 0.887, 0.7323], ["O", 0.0074, 0.7896, 0.8684], ["Al", 0.679, 0.2932, 0.8469], ["O", 0.5441, 0.6457, 0.3525], ["O", 0.2867, 0.4693, 0.2894], ["O", 0.4968, 0.2418, 0.8245], ["La", 0.9572, 0.2649, 0.3899], ["O", 0.6788, 0.4608, 0.6506], ["La", 0.7833, 0.0092, 0.286], ["La", 0.6363, 0.534, 0.3057], ["O", 0.65, 0.7851, 0.4525], ["O", 0.1829, 0.4963, 0.7268], ["O", 0.3082, 0.2706, 0.6912], ["O", 0.9582, 0.703, 0.694], ["Al", 0.0316, 0.1341, 0.6364], ["O", 0.6198, 0.1119, 0.8555], ["O", 0.247, 0.6963, 0.8615], ["Al", 0.5672, 0.0866, 0.3839], ["O", 0.8623, 0.9289, 0.8723], ["O", 0.031, 0.7898, 0.2209], ["La", 0.9893, 0.8778, 0.5118], ["Al", 0.5443, 0.6256, 0.4197], ["O", 0.2734, 0.6067, 0.5506], ["O", 0.3809, 0.6005, 0.4429], ["O", 0.6996, 0.6267, 0.8973], ["Al", 0.6736, 0.622, 0.6436], ["O", 0.7145, 0.6242, 0.2188], ["O", 0.8816, 0.9438, 0.2166], ["La", 0.9455, 0.508, 0.7311], ["O", 0.7455, 0.3947, 0.7896], ["O", 0.8205, 0.777, 0.2975], ["O", 0.7801, 0.7357, 0.7963], ["O", 0.1263, 0.9994, 0.4329], ["O", 0.0415, 0.2251, 0.3068], ["O", 0.5237, 0.7281, 0.7874], ["O", 0.791, 0.0052, 0.7521], ["O", 0.784, 0.0997, 0.4517], ["O", 0.989, 0.5015, 0.6192], ["Al", 0.5741, 0.351, 0.7695], ["Al", 0.468, 0.0653, 0.7114], ["La", 0.3218, 0.7231, 0.7577], ["O", 0.5178, 0.4694, 0.7587], ["O", 0.249, 0.0924, 0.5348], ["O", 0.3098, 0.7467, 0.6636], ["La", 0.1116, 0.0514, 0.8721], ["La", 0.3598, 0.6873, 0.3287], ["Al", 0.9572, 0.5656, 0.3325], ["La", 0.0228, 0.5117, 0.5276], ["Al", 0.8428, 0.1108, 0.5154], ["O", 0.5337, 0.7949, 0.6071], ["O", 0.8221, 0.2532, 0.5357], ["O", 0.7207, 0.1912, 0.3448], ["Al", 0.4012, 0.138, 0.3007], ["Al", 0.4017, 0.1064, 0.5638], ["O", 0.7982, 0.4314, 0.4721], ["O", 0.7717, 0.7561, 0.598], ["O", 0.2129, 0.6738, 0.2565], ["O", 0.824, 0.269, 0.698], ["O", 0.7643, 0.4081, 0.8955], ["O", 0.3854, 0.9377, 0.5755], ["O", 0.287, 0.3311, 0.4921], ["O", 0.2184, 0.3315, 0.3926], ["O", 0.1073, 0.0657, 0.7869], ["O", 0.0771, 0.4039, 0.4612], ["O", 0.8194, 0.5601, 0.3686], ["La", 0.2804, 0.5195, 0.631], ["La", 0.9642, 0.8519, 0.3731], ["Al", 0.8428, 0.1227, 0.7017], ["O", 0.8549, 0.4643, 0.2798], ["O", 0.5654, 0.2657, 0.277], ["O", 0.169, 0.2903, 0.8552], ["O", 0.0618, 0.7373, 0.5437], ["Al", 0.6868, 0.2564, 0.4921], ["Al", 0.1518, 0.7917, 0.2628], ["O", 0.8174, 0.214, 0.2469], ["Al", 0.8345, 0.7552, 0.8617], ["Al", 0.8751, 0.7827, 0.2331], ["O", 0.9993, 0.1063, 0.5224], ["O", 0.0794, 0.7494, 0.3259], ["Al", 0.7064, 0.9384, 0.4166], ["Al", 0.1495, 0.7802, 0.8439], ["O", 0.4124, 0.1973, 0.6216], ["La", 0.1128, 0.7664, 0.6297], ["O", 0.2919, 0.9855, 0.2588], ["La", 0.2086, 0.3084, 0.7626], ["O", 0.5709, 0.2236, 0.5431], ["O", 0.4107, 0.0623, 0.3577], ["Al", 0.6195, 0.6536, 0.7609], ["La", 0.0609, 0.4193, 0.253], ["Al", 0.2218, 0.3124, 0.3244], ["O", 0.5648, 0.1661, 0.4424], ["O", 0.4843, 0.5086, 0.6379], ["O", 0.0898, 0.0102, 0.6402], ["Al", 0.2635, 0.1084, 0.6633], ["O", 0.4674, 0.9878, 0.7707], ["O", 0.7136, 0.9524, 0.5409], ["O", 0.0528, 0.4812, 0.3444], ["O", 0.2801, 0.9622, 0.853], ["O", 0.8764, 0.7197, 0.4493], ["O", 0.8445, 0.9884, 0.3725], ["O", 0.8385, 0.0393, 0.6373], ["O", 0.5308, 0.2486, 0.7135], ["Al", 0.2436, 0.4282, 0.4509], ["La", 0.7341, 0.2914, 0.6217], ["Al", 0.4503, 0.8854, 0.6293], ["La", 0.4652, 0.7844, 0.5139], ["O", 0.6954, 0.718, 0.7002], ["O", 0.1105, 0.7044, 0.7821], ["H", 0.9256, 0.9966, 0.1859], ["H", 0.492, 0.8467, 0.2389], ["H", 0.6994, 0.5676, 0.1885], ["H", 0.2762, 0.0105, 0.2248], ["H", 0.7054, 0.542, 0.9005], ["H", 0.7797, 0.3761, 0.9279], ["H", 0.189, 0.3641, 0.8794], ["H", 0.2933, 0.7142, 0.8943]]}, "structure_after_r2scan": {"lattice_angstrom": [[11.0, 0.0, 0.0], [-5.5, 9.526, 0.0], [0.0, 0.0, 25.968]], "sites_fractional": [["Mo", 0.1831, 0.6154, 0.0553], ["S", 0.8507, 0.2812, 0.9958], ["S", 0.8508, 0.2819, 0.1154], ["Mo", 0.351, 0.949, 0.0549], ["S", 0.0164, 0.6149, 0.9948], ["S", 0.017, 0.6156, 0.1159], ["Mo", 0.1844, 0.1151, 0.0551], ["S", 0.8497, 0.7812, 0.9951], ["S", 0.8506, 0.7817, 0.1146], ["Mo", 0.3507, 0.4489, 0.0555], ["S", 0.0174, 0.1152, 0.9949], ["S", 0.018, 0.1158, 0.1147], ["Mo", 0.5168, 0.7812, 0.0549], ["S", 0.1844, 0.4494, 0.9951], ["S", 0.1834, 0.4491, 0.1158], ["Mo", 0.5168, 0.281, 0.0559], ["S", 0.1835, 0.9482, 0.9948], ["S", 0.1842, 0.9483, 0.1152], ["Mo", 0.6832, 0.6153, 0.0554], ["S", 0.3513, 0.2821, 0.9951], ["S", 0.3501, 0.2815, 0.1157], ["Mo", 0.85, 0.9481, 0.0549], ["S", 0.5173, 0.6146, 0.9948], ["S", 0.5168, 0.6156, 0.1156], ["Mo", 0.6832, 0.1146, 0.0553], ["S", 0.35, 0.7815, 0.995], ["S", 0.3507, 0.7823, 0.1153], ["Mo", 0.8508, 0.4489, 0.0555], ["S", 0.5176, 0.116, 0.9949], ["S", 0.5169, 0.1141, 0.1158], ["Mo", 0.0168, 0.7815, 0.0552], ["S", 0.6826, 0.4484, 0.9963], ["S", 0.684, 0.4482, 0.1156], ["Mo", 0.0179, 0.2826, 0.0552], ["S", 0.6833, 0.9481, 0.9946], ["S", 0.6826, 0.9478, 0.115], ["O", 0.1434, 0.2698, 0.5948], ["O", 0.5585, 0.0395, 0.6649], ["O", 0.5736, 0.5018, 0.4235], ["O", 0.0295, 0.1947, 0.6994], ["Al", 0.1722, 0.2103, 0.5348], ["Al", 0.7214, 0.2957, 0.2801], ["O", 0.2869, 0.9881, 0.6927], ["O", 0.5392, 0.9373, 0.3865], ["Al", 0.7179, 0.8876, 0.601], ["O", 0.3264, 0.2667, 0.3179], ["Al", 0.7473, 0.5353, 0.4338], ["La", 0.6945, 0.9422, 0.8276], ["Al", 0.4522, 0.0642, 0.8302], ["Al", 0.4825, 0.3607, 0.6619], ["La", 0.3206, 0.1897, 0.4235], ["O", 0.5232, 0.8818, 0.2718], ["La", 0.9432, 0.8852, 0.7317], ["O", 0.0126, 0.7927, 0.8707], ["Al", 0.6884, 0.2952, 0.8452], ["O", 0.5217, 0.6537, 0.3521], ["O", 0.2726, 0.4909, 0.2887], ["O", 0.5055, 0.2465, 0.8256], ["La", 0.9485, 0.2889, 0.3906], ["O", 0.6738, 0.4613, 0.6471], ["La", 0.7723, 0.0281, 0.2879], ["La", 0.6104, 0.5344, 0.3097], ["O", 0.6447, 0.8034, 0.4487], ["O", 0.1823, 0.4959, 0.7306], ["O", 0.3053, 0.273, 0.6888], ["O", 0.9581, 0.7052, 0.6939], ["Al", 0.0303, 0.1365, 0.6367], ["O", 0.6242, 0.1126, 0.8564], ["O", 0.2468, 0.6962, 0.8641], ["Al", 0.5477, 0.0997, 0.3765], ["O", 0.8641, 0.9267, 0.8779], ["O", 0.0075, 0.805, 0.2201], ["La", 0.9663, 0.8713, 0.5149], ["Al", 0.5348, 0.6388, 0.4191], ["O", 0.2638, 0.6086, 0.5523], ["O", 0.3744, 0.609, 0.4463], ["O", 0.7156, 0.6164, 0.9003], ["Al", 0.6691, 0.6244, 0.644], ["O", 0.6966, 0.6201, 0.221], ["O", 0.8413, 0.9382, 0.214], ["La", 0.9536, 0.5084, 0.7264], ["O", 0.7504, 0.3964, 0.7879], ["O", 0.796, 0.7909, 0.2994], ["O", 0.7803, 0.7416, 0.7994], ["O", 0.1098, 0.9986, 0.431], ["O", 0.0327, 0.244, 0.3061], ["O", 0.5264, 0.731, 0.7902], ["O", 0.7948, 0.0128, 0.7525], ["O", 0.7501, 0.1216, 0.4585], ["O", 0.0273, 0.5221, 0.6267], ["Al", 0.5785, 0.355, 0.7695], ["Al", 0.4633, 0.0689, 0.713], ["La", 0.3242, 0.7262, 0.7598], ["O", 0.519, 0.4721, 0.7615], ["O", 0.2386, 0.0899, 0.534], ["O", 0.3125, 0.7494, 0.6677], ["La", 0.1157, 0.0533, 0.8722], ["La", 0.3479, 0.7099, 0.3277], ["Al", 0.944, 0.5819, 0.3309], ["La", 0.0116, 0.5099, 0.5314], ["Al", 0.8393, 0.1216, 0.5184], ["O", 0.534, 0.804, 0.6072], ["O", 0.8276, 0.2635, 0.544], ["O", 0.7073, 0.2052, 0.3405], ["Al", 0.3886, 0.1592, 0.2946], ["Al", 0.3905, 0.0992, 0.5614], ["O", 0.7847, 0.4184, 0.4675], ["O", 0.7672, 0.7588, 0.5981], ["O", 0.198, 0.6982, 0.2562], ["O", 0.8204, 0.27, 0.6942], ["O", 0.7893, 0.4037, 0.8942], ["O", 0.3691, 0.9309, 0.5794], ["O", 0.2805, 0.3319, 0.4897], ["O", 0.2069, 0.3462, 0.3915], ["O", 0.1064, 0.0684, 0.7885], ["O", 0.0717, 0.4134, 0.4629], ["O", 0.8018, 0.5629, 0.3677], ["La", 0.258, 0.5129, 0.6345], ["La", 0.9317, 0.8544, 0.3779], ["Al", 0.8445, 0.1278, 0.7014], ["O", 0.8486, 0.4787, 0.2773], ["O", 0.5563, 0.282, 0.2717], ["O", 0.1813, 0.2951, 0.8575], ["O", 0.0406, 0.7318, 0.5461], ["Al", 0.6732, 0.2378, 0.4834], ["Al", 0.1319, 0.8123, 0.2623], ["O", 0.8084, 0.2288, 0.2434], ["Al", 0.8389, 0.7558, 0.864], ["Al", 0.8479, 0.7872, 0.2358], ["O", 0.9937, 0.1133, 0.5152], ["O", 0.055, 0.7668, 0.3246], ["Al", 0.69, 0.9614, 0.4182], ["Al", 0.1531, 0.7827, 0.8451], ["O", 0.4146, 0.2009, 0.6187], ["La", 0.1181, 0.7727, 0.6298], ["O", 0.265, 0.0085, 0.2548], ["La", 0.2133, 0.3106, 0.7634], ["O", 0.5595, 0.1899, 0.5369], ["O", 0.3918, 0.0701, 0.3486], ["Al", 0.6211, 0.6562, 0.763], ["La", 0.0511, 0.4383, 0.2531], ["Al", 0.2138, 0.3343, 0.3236], ["O", 0.5407, 0.1804, 0.4339], ["O", 0.4798, 0.5151, 0.6398], ["O", 0.0874, 0.0124, 0.6399], ["Al", 0.2631, 0.1122, 0.6609], ["O", 0.465, 0.9913, 0.7716], ["O", 0.7186, 0.9554, 0.5403], ["O", 0.0446, 0.5036, 0.3448], ["O", 0.2854, 0.965, 0.8558], ["O", 0.8561, 0.7115, 0.4528], ["O", 0.8352, 0.0201, 0.3771], ["O", 0.8377, 0.0405, 0.6382], ["O", 0.528, 0.2529, 0.7131], ["Al", 0.2372, 0.4354, 0.4518], ["La", 0.7049, 0.2719, 0.6208], ["Al", 0.446, 0.8859, 0.6317], ["La", 0.4548, 0.7837, 0.5175], ["O", 0.6975, 0.7183, 0.7021], ["O", 0.114, 0.7088, 0.7834], ["H", 0.9034, 0.9964, 0.1872], ["H", 0.4806, 0.8773, 0.2389], ["H", 0.7073, 0.5544, 0.1997], ["H", 0.2345, 0.029, 0.2227], ["H", 0.7348, 0.5394, 0.902], ["H", 0.8112, 0.363, 0.9229], ["H", 0.2064, 0.3759, 0.8787], ["H", 0.2997, 0.7218, 0.8956]]}, "definitions": "The barrier for holes is the channel's valence edge less the insulator's, and that for electrons is the insulator's conduction edge less the channel's. By our own rule, the glass's valence edge passes over one filled level for every 20 anions, which in oxides usually puts it 0.2 to 0.7 eV under the highest, and with nitrogen can put it further. Its conduction edge passes over up to as many empty levels that are spread over fewer than ten atoms.", "run_times": ["r²SCAN and HSE06 on the channel in our DFT code, 2 runs (3 to 12 atoms): 8 to 30 s each on 16 vCPUs (AMD EPYC, Intel Xeon).", "melt, quench and vibrations of the glass with PET-MAD, 6 runs (105 atoms): 1,071 to 1,302 s each on 4 vCPUs (Intel Xeon).", "r²SCAN relaxation of the glass in our DFT code, 6 runs (105 atoms): 210 to 512 s each on 16 vCPUs (AMD EPYC, Intel Xeon).", "levels of the glass in our DFT code, once with HSE06 and twice with dielectric-dependent PBE0, 6 runs (105 atoms): 208 to 375 s each on 16 vCPUs (AMD EPYC).", "melt and quench of the film with PET-MAD, 16 runs (132 atoms): 715 to 2,757 s each on 4 vCPUs (AMD EPYC, Intel Xeon).", "relaxation of the sheet on the film with PET-MAD and D3, 16 runs (168 atoms): 293 to 1,116 s each on 4 vCPUs (AMD EPYC, Intel Xeon).", "r²SCAN+rVV10 relaxation of the stack in our DFT code, 16 runs (168 atoms): 71 to 252 s each on 16 vCPUs (AMD EPYC, Intel Xeon)."]}